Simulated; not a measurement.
{"formula": "Ca3PtSn3Ge2", "space_group": "P-62m", "property": "electric field gradients and quadrupole couplings", "method": {"name": "r²SCAN", "program": "dft", "known_error": "In our tests on 74 crystals, 83 quadrupole couplings of various elements lay typically 10% from the measured ones, and within 25% four times in five, though small ones can be far off."}, "notes": ["Spin–orbit coupling is left out, which can move the gradients at and beside Pt and Sn. In our tests it moved some heavy elements' by next to nothing, and Bi's in Bi₂Se₃ by over half."], "caution": "Some of these results are doubtful; see the notes after them.", "values": {"sites": null}, "structure": {"cell": {"a": 7.512, "c": 4.373}, "sites": [["Ca", "3f", 0.4093, 0, 0], ["Pt", "1a", 0, 0, 0], ["Sn", "3g", 0.7566, 0, 0.5], ["Ge", "2d", "1/3", "2/3", 0.5]], "relaxed_in": "r²SCAN", "starting_structure": "a calculated one from the Alexandria database"}, "ground_state": {"method": "r²SCAN", "program": "dft", "energy_above_hull_meV_per_atom": 41, "magnetic_order": "none"}, "notes_on_the_results": {"notes": ["The gradients are for atoms at rest. Vzz is the tensor's principal value of largest size, in 10²¹ V/m², and η its asymmetry. None is given as a value, since a gradient at Pt didn't settle.", "The gradient at Pt didn't settle, since its Vzz of about −1.34 changes by 0.35 on a coarser mesh of k-points.", "Vzz at other sites: Ca −0.35, Sn −12.6, Ge −17.6.", "At another element's site that isn't called unsure, a coarser mesh of k-points may change the gradient by up to a quarter, or by 0.04 × 10²¹ V/m² where it is small."]}, "run_times": {"this_property": ["r²SCAN single point with electric field gradients (9 atoms, 2,299 k-points, 800 eV cutoff): 60 s on 16 vCPUs (AMD EPYC).", "r²SCAN single point with electric field gradients (9 atoms, 1,215 k-points, 800 eV cutoff): 93 s on 4 vCPUs (AMD EPYC).", "Together these used 22 vCPU-minutes."]}}